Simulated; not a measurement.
{"formula": "La2MgNiO6", "space_group": "R-3", "property": "band gap under pressure", "method": {"name": "r²SCAN+U (U = 2.4 eV on Ni), from cells of slightly less and more volume with the shape and atoms relaxed, at 0 K", "program": "dft", "known_error": "In our tests of r²SCAN on nine mostly stiff crystals without moments, the gap's dE/d ln V was on average 1.0 eV from the measured one and its dE/dP 7 meV per GPa, though a soft crystal's error per GPa can be many times that."}, "notes": ["The remaining notes are on the crystal's structure and ground state.", "In a compound of low-spin Fe, Co or Ni without moments, the gap in r²SCAN+U can be too wide as well as too narrow."], "values": {"gap_slope_with_pressure_meV_per_GPa": 12.8, "gap_slope_with_log_volume_eV": -2.14, "least_direct_gap_slope_with_log_volume_eV": -2.05, "hydrostatic_bulk_modulus_GPa": 168}, "structure": {"cell": {"a": 5.476, "c": 13.177}, "sites": [["La", "6c", 0, 0, 0.2508], ["Mg", "3a", 0, 0, 0], ["Ni", "3b", 0, 0, 0.5], ["O", "18f", 0.0152, 0.4569, 0.2475]], "relaxed_in": "r²SCAN+U (U = 2.4 eV on Ni)", "starting_structure": "a calculated one from the Materials Project"}, "ground_state": {"method": "r²SCAN+U", "program": "dft", "energy_above_hull_meV_per_atom": 0, "band_gap_eV": 1.65, "magnetic_order": "none"}, "notes_on_the_results": {"notes": ["With 2% less and more volume (steps of 0.02 in ln V), and the shape and atoms relaxed, the pressure changes by +3.51 and −3.20 GPa, which is a bulk modulus of 168 GPa. Each 1% of volume changes a by 0.35% and c by 0.29%.", "The r²SCAN+U gap changes by +43 meV when squeezed and by −43 meV when stretched, so dE/d ln V is −2.14 eV and dE/dP is 12.8 meV per GPa.", "The least direct gap changes by +42 meV when squeezed and by −40 meV when stretched, so its dE/d ln V is −2.05 eV and its dE/dP is 12.2 meV per GPa."]}, "run_times": {"this_property": ["r²SCAN+U relaxation in a fixed cell, 5 runs (10 atoms, 7×7×7 k-mesh): from 8 s (2 steps) to 13 s (4 steps) on 16 vCPUs (AMD EPYC), summing to 49 s.", "r²SCAN+U single point with band energies, 3 runs (10 atoms, 7×7×7 k-mesh, bands at 47 k-points): 14 to 15 s each on 4 vCPUs (AMD EPYC), summing to 43 s.", "Together these used 16 vCPU-minutes."]}}